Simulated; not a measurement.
{"formula": "Ti2NbIn2", "space_group": "C2/m", "property": "orbital make-up of the electronic states", "method": {"name": "r²SCAN, with Löwdin's projections of the states", "program": "our DFT code", "known_error": "In our tests on 61 crystals, our DFT code and VASP agreed within 0.05 eV on a centre and 1 point on a share nine times in ten, but another choice of orbitals often changes a share by 10 to 60% of itself, and typically moves a centre by 0.1 eV, or by 0.3 for an early metal's d and 0.7 for a metal's p."}, "notes": ["Our DFT code projects the states on free atoms' orbitals, made orthogonal by Löwdin's method, and our own script averages over energy, so counts and shares are approximate.", "A shell's centre is the mean energy of the middle 80% of its filled states, over all its element's atoms, and its marks are the means around their 10% and 90% points. Its count includes its share of the bonds, so a formally empty shell has one too.", "Energies are from the Fermi level, and states are counted down to −17 eV. A shell may have gaps between its marks, so its centre is a mean and needn't be a level. Weight in a distant band can pull a mark far out, and the centre too.", "Densities of states are of both spins, and are converged to about 5%, except beside narrow peaks and in dips. Those at the Fermi level are averaged over about 0.1 eV, so beside a steep edge they take in its tail.", "The rest of the states lies in shells that aren't named, such as most elements' outer s, or in no orbital, as between the atoms. Most metals' empty p shells aren't projected on, so their neighbours' counts and shares take in part of that weight.", "These states are calculated without spin–orbit coupling, which would split In 5p."], "caution": "The crystal's structure or ground state is in some doubt; see the notes after the results.", "structure": {"cell": {"a": 10.286, "b": 3.476, "c": 7.233, "beta": 132.55}, "sites": [["Ti", "4i", 0.4025, 0, 0.6309], ["Nb", "2a", 0, 0, 0], ["In", "4i", 0.1927, 0, 0.7818]], "relaxed_in": "r²SCAN", "starting_structure": "a calculated one from the Alexandria database"}, "values": {"filled_shells": {"Ti 3d": {"electrons_per_atom": 2.8, "centre_eV": -1.16, "lower_mark_eV": -3.3, "upper_mark_eV": -0.2}, "Nb 4d": {"electrons_per_atom": 4.5, "centre_eV": -1.47, "lower_mark_eV": -3.8, "upper_mark_eV": -0.4}, "In 5s": {"electrons_per_atom": 1.1, "centre_eV": -5.92, "lower_mark_eV": -8.4, "upper_mark_eV": -2.2}, "In 5p": {"electrons_per_atom": 2.3, "centre_eV": -2.8, "lower_mark_eV": -6.5, "upper_mark_eV": -0.6}}, "states_at_the_fermi_level_per_eV_per_atom": 0.73, "mean_states_per_eV_per_atom_in_ranges_from_the_fermi_level": {"−1.5 to 0 eV": 1.1, "−0.3 to 0 eV": 0.86, "0 to 0.3 eV": 0.76, "0 to 1.5 eV": 0.67}, "shares_at_the_fermi_level_percent": {"Ti 3d": 57, "Nb 4d": 19, "In 5p": 15, "In 5s": 2, "the rest": 7}, "states_at_the_fermi_level_per_eV_per_atom_of_its_element": {"Ti 3d": 1.05, "Nb 4d": 0.69, "In 5s": 0.036, "In 5p": 0.28}}, "ground_state": {"method": "r²SCAN", "program": "our DFT code", "energy_above_hull_meV_per_atom": 83, "magnetic_order": "antiferromagnetic"}, "notes_on_the_results": {"notes": ["Within 1.5 eV of the Fermi level the density of states, per eV and atom and averaged over about 0.1 eV, is highest (1.52) at −0.75 eV. It stays above half of that from −1.38 to −0.08 eV. Within 1.5 eV of the Fermi level it is lowest (0.50) at +0.65 eV.", "The remaining notes are on the crystal's structure and ground state.", "Only some starts reach its moments, and DFT often gives such a metal moments that the real one lacks, so this one's may not be real.", "In its magnetic order, a distortion strains the crystal by up to 0.4% and shifts atoms by up to 0.01 Å, which is averaged out in the structure that is given."]}, "run_times": {"this_property": ["Our DFT code, r²SCAN single point with density of states (10 atoms, 294 k-points, 1,859-point k-mesh for the density of states, spin-polarised): 85 s on 16 vCPUs (AMD EPYC)."]}}